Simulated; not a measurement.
{"formula": "NiRuRh2", "space_group": "Pmmm", "property": "orbital make-up of the electronic states", "method": {"name": "r²SCAN, with Löwdin's projections of the states", "program": "our DFT code", "known_error": "In our tests on 61 crystals, our DFT code and VASP agreed within 0.05 eV on a centre and 1 point on a share nine times in ten, but another choice of orbitals often changes a share by 10 to 60% of itself, and typically moves a centre by 0.1 eV, or by 0.3 for an early metal's d and 0.7 for a metal's p."}, "notes": ["Our DFT code projects the states on free atoms' orbitals, made orthogonal by Löwdin's method, and our own script averages over energy, so counts and shares are approximate.", "A shell's centre is the mean energy of the middle 80% of its filled states, over all its element's atoms, and its marks are the means around their 10% and 90% points. Its count includes its share of the bonds, so a formally empty shell has one too.", "Energies are from the Fermi level, and states are counted down to −12 eV. A shell may have gaps between its marks, so its centre is a mean and needn't be a level. Weight in a distant band can pull a mark far out, and the centre too.", "Densities of states are of both spins, and are converged to about 5%, except beside narrow peaks and in dips. Those at the Fermi level are averaged over about 0.1 eV, so beside a steep edge they take in its tail.", "The rest of the states lies in shells that aren't named, such as most elements' outer s, or in no orbital, as between the atoms. Most metals' empty p shells aren't projected on, so their neighbours' counts and shares take in part of that weight.", "The remaining notes are on the crystal's structure and ground state.", "r²SCAN can give a metal moments that are too large, or that the real one lacks, and can choose the wrong order."], "structure": {"cell": {"a": 2.663, "b": 3.703, "c": 5.248}, "sites": [["Ni", "1a", 0, 0, 0], ["Ru", "1c", 0, 0, 0.5], ["Rh", "2t", 0.5, 0.5, 0.2462]], "relaxed_in": "r²SCAN", "starting_structure": "a calculated one from the Alexandria database"}, "values": {"filled_shells": {"Ni 3d": {"electrons_per_atom": 8.8, "centre_eV": -1.94, "lower_mark_eV": -4.1, "upper_mark_eV": -0.5}, "Ru 4d": {"electrons_per_atom": 7.1, "centre_eV": -3.24, "lower_mark_eV": -5.7, "upper_mark_eV": -0.7}, "Rh 4d": {"electrons_per_atom": 8.2, "centre_eV": -3.26, "lower_mark_eV": -5.6, "upper_mark_eV": -0.8}}, "states_at_the_fermi_level_per_eV_per_atom": 1.05, "mean_states_per_eV_per_atom_in_ranges_from_the_fermi_level": {"−1.5 to 0 eV": 1.46, "−0.3 to 0 eV": 1.14, "0 to 0.3 eV": 1.1, "0 to 1.5 eV": 1.06}, "shares_at_the_fermi_level_percent": {"Rh 4d": 42, "Ni 3d": 26, "Ru 4d": 26, "the rest": 6}, "states_at_the_fermi_level_per_eV_per_atom_of_its_element": {"Ni 3d": 1.1, "Ru 4d": 1.08, "Rh 4d": 0.88}}, "ground_state": {"method": "r²SCAN", "program": "our DFT code", "energy_above_hull_meV_per_atom": 48, "magnetic_order": "antiferromagnetic"}, "notes_on_the_results": {"notes": ["Within 1.5 eV of the Fermi level the density of states, per eV and atom and averaged over about 0.1 eV, is highest (1.73) at −1.30 eV. Within 1.5 eV of the Fermi level it is lowest (0.29) at the upper end of that range."]}, "run_times": {"this_property": ["Our DFT code, r²SCAN single point with density of states (8 atoms, 520 k-points, 3,150-point k-mesh for the density of states, spin-polarised): 40 s on 16 vCPUs (AMD EPYC)."]}}